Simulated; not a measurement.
{"formula": "ZrPdSn", "space_group": "Pnma", "property": "optical response and colour of a metal", "method": {"name": "r²SCAN", "program": "dft", "known_error": "In our tests on 21 metals, its reflectance near 633 nm missed the measured one by 4 percentage points in the median, but by 19 to 28 in copper, TiN and AuAl₂, and in an earlier test by 38 in VN."}, "notes": ["The spectrum is that of independent particles, without local fields or spin–orbit coupling. The free electrons' damping isn't calculated, but taken as 0.1 eV. The transitions between bands are smeared by 0.1 eV, and their lifetimes, which would smooth peaks and dips, are left out.", "A reflectance is a flat surface's at normal incidence, and the colour is that of its mirror reflection in daylight. They and ε are means over polarisations. The film is free-standing and has that mean ε, and the sunlight is AM1.5G. The sphere is far smaller than the wavelength, and a value for a range is a mean over photon energy."], "caution": "Some of these results are doubtful; see the notes after them.", "structure": {"cell": {"a": 6.993, "b": 4.255, "c": 7.987}, "sites": [["Zr", "4c", -0.0248, 0.25, 0.1997], ["Pd", "4c", 0.3632, 0.25, 0.9363], ["Sn", "4c", 0.2513, 0.25, 0.6137]], "relaxed_in": "r²SCAN", "starting_structure": "a guess, made by putting other elements into another crystal's structure, and relaxing or resizing it with learned potentials"}, "values": {"unscreened_plasma_energy_of_free_electrons_eV": null, "polarisation_of_plasmon_and_onset": "none, as they are those of the mean ε", "lowest_plasmon_eV": null, "interband_onset_eV": null, "reflectance_percent": {"450 nm": 49, "550 nm": 49, "633 nm": 50, "650 nm": 51}, "permittivity_at_633_nm": {"ε1": 3.7, "ε2": 19}, "interband_ε2": {"0.5 eV": 46, "0.75 eV": 38, "1 eV": 39, "1.25 eV": 34, "1.5 eV": 25, "2 eV": 19, "3 eV": 13, "5 eV": 9.3}, "colour_CIELAB": {"L*": 75, "a*": 1, "b*": 1, "C*": 1}, "sunlight_absorbed_by_an_opaque_piece_percent": 46, "daylight_through_a_10_nm_film_percent": 25, "width_of_hyperbolic_range_eV": 0.0, "absorption_of_a_small_sphere_in_water_um2_per_um3": {"400 to 700 nm": 14, "700 to 1350 nm": 4.4}, "mean_interband_ε2_from_800_to_2500_nm": 36}, "ground_state": {"method": "r²SCAN", "program": "dft", "energy_above_hull_meV_per_atom": 139, "magnetic_order": "none"}, "notes_on_the_results": {"notes": ["In this method it is a semimetal, whose few free carriers depend on how the Fermi level is smeared. Their plasma energy comes out about 1.1 eV (0.8 along a, 1.2 along b and 1.2 along c), which is too rough to count as a value, and the plasmon gets none either.", "Up to 8 eV, the mean ε₂ of the transitions between bands has a local peak of 46 at 0.6 eV. It is already over 1 at 0.3 eV, the lowest energy that is looked at, so no onset is given.", "At 633 nm, depending on the polarisation, it reflects 46% along a, 52% along b and 53% along c, a contrast of 7 points.", "The absorption of a small sphere of it in water has no strong, clear peak between 0.5 and 5 eV, but rises to 50 μm² per μm³ by 5 eV. The sphere's plasmon needs ε₁ near −3.5 and a small ε₂.", "From 2.60 eV to 3.96 eV, ε₁ is negative for one polarisation and positive for another, and that is the widest of several such stretches. But to count as hyperbolic it has to be larger in size than ε₂ in both, and no such range is 0.05 eV wide. Within that stretch it comes nearest at 2.88 eV, where ε is 2.4 + 14i along a, 1.6 + 15i along b and −2.4 + 15i along c.", "The remaining notes are on the crystal's structure and ground state.", "The crystal's relaxation moved far from the starting structure.", "The crystal lies 139 meV per atom above another structure of this formula, one from the Materials Project in space group F-43m."]}, "run_times": {"this_property": ["r²SCAN single point with independent-particle optics (12 atoms, 240 k-points, 60-point k-mesh for the optics, 198 bands, k·p interpolation between the k-points): 70 s on 4 vCPUs (AMD EPYC)."]}}